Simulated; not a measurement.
{"formula": "Bi3TeCl7", "space_group": "P3m1", "property": "relaxed structure and formation energy", "method": {"name": "r²SCAN+rVV10", "program": "dft", "known_error": "On layered crystals in our tests, it missed measured formation enthalpies by 0.08 eV per atom and volumes by 1.9% on average. Its competing phases and elements may have used any of our builds. Put on one zero, their energies agreed within 0.13 meV per atom in nine of ten, but about one magnetic run in fifty ended in another state."}, "notes": ["A learned potential took the relaxation's first steps, and DFT finished it. No distortion of lower symmetry was looked for, except any that an order of spins or orbitals brings, so the crystal may be unstable against one.", "The values with spin–orbit coupling rest on a further run, with no atom moved. All the others leave it out. In our tests on four compounds of Pb, formation energies lay 0.12 eV per atom below measured enthalpies on average without the coupling, and 0.03 below with it.", "The hull is built from a list of measured and predicted phases of these elements, in the same method. Most of those were relaxed by a learned potential and then loosely by DFT, which in a few left the potential's cell as it was.", "Without spin–orbit coupling, which lowers free atoms of Tl, Pb, Bi and Po, the cohesive energy is too high.", "A label such as Cl1 counts that element's sites, in the structure's order.", "The formation energy is relative to rhombohedral Bi, trigonal Te and Cl₂ molecules.", "Our list of phases has no other structure of this formula, so none was compared.", "Without spin–orbit coupling, the gap in r²SCAN+rVV10 of a compound of Pb, Bi or Po can be far wider than the real one, as it is in PbTe and Bi₂Te₃.", "With spin–orbit coupling a gap in r²SCAN+rVV10 is usually too narrow, so it needn't be nearer the real one than the gap without."], "structure": {"cell": {"a": 8.133, "c": 6.244}, "sites": [["Bi", "3d", 0.165, 0.835, 0], ["Te", "1a", 0, 0, 0.3044], ["Cl", "1b", "1/3", "2/3", 0.7227], ["Cl", "3d", 0.4912, 0.5088, 0.2367], ["Cl", "3d", 0.8358, 0.1642, 0.7637]], "relaxed_in": "r²SCAN+rVV10", "before_relaxation": {"source": "a calculated one, made by putting other elements into a structure from the Materials Project or the Crystallography Open Database and relaxing it with the learned potential PET-OMat", "space_group": "P3m1", "cell": {"a": 8.313, "c": 7.045}, "sites": [["Bi", "3d", 0.1638, 0.8362, 0], ["Te", "1a", 0, 0, 0.2744], ["Cl", "1b", "1/3", "2/3", 0.7623], ["Cl", "3d", 0.4893, 0.5107, 0.2051], ["Cl", "3d", 0.8432, 0.1568, 0.7853]]}}, "values": {"formation_energy_eV_per_atom": -1.043, "energy_above_hull_meV_per_atom": 47, "cohesive_energy_eV_per_atom": 2.8, "band_gap_eV": 2.61, "gap_is_direct": false, "least_direct_gap_eV": 2.98, "density_g_per_cm3": 4.66, "volume_Å3_per_atom": 32.51, "magnetic_order": "none", "formation_energy_with_spin_orbit_eV_per_atom": -0.945, "band_gap_with_spin_orbit_eV": 1.71, "least_direct_gap_with_spin_orbit_eV": 2.1, "dimensions_of_bonding": 2, "is_polar": true, "nearest_neighbours_Å": {"Bi–Cl": 2.73, "Bi–Te": 3.0}, "neighbours": {"Bi": "5 Cl (2 at 2.73, 2 at 2.75 and 1 at 2.94 Å) and 1 Te at 3.00 Å [BiCl₅Te octahedron, angles 87 to 94°]", "Te": "3 Bi at 3.00 Å", "Cl1": "3 Bi at 2.94 Å", "Cl2": "2 Bi at 2.73 Å (97° apart)", "Cl3": "2 Bi at 2.75 Å (94° apart)"}, "lowest_mixture_of_other_formulas": [{"formula": "BiCl3", "space_group": "Cmc2_1", "share_of_atoms": 0.727, "formation_energy_eV_per_atom": -1.23, "structure_is_from": "our own calculations"}, {"formula": "BiTeCl", "space_group": "P6_3mc", "share_of_atoms": 0.273, "formation_energy_eV_per_atom": -0.718, "structure_is_from": "the Materials Project"}], "energy_above_that_mixture_meV_per_atom": 47}, "notes_on_the_results": {"notes": ["Through its 1 Te and 5 Cl, Bi shares edges with 4 Bi.", "The strongest bonds, judged by their lengths, form layers, and the shortest contact between those is Te–Cl at 3.68 Å.", "No moments survive from a start with parallel spins.", "The band gap is indirect, from H to A. The least direct gap lies at A."]}, "run_times": {"relaxation_and_ground_state": ["The learned potential PET-MAD, first guess at the structure, which DFT may not use (11 atoms): 13 s on 4 vCPUs (Intel Xeon).", "r²SCAN+rVV10 single point, 2 runs (11 atoms, 36 k-points): 7 s and 27 s (spin-polarised) on 4 vCPUs (Intel Xeon).", "r²SCAN+rVV10 relaxation (11 atoms, 36 k-points, 8 steps): 45 s on 4 vCPUs (Intel Xeon).", "r²SCAN+rVV10 relaxation (11 atoms, 150 k-points, 2 steps): 13 s on 16 vCPUs (Intel Xeon).", "r²SCAN+rVV10 single point with band energies, 2 runs (11 atoms, 36 k-points): 11 s (bands at 58 k-points) and 13 s (bands at 54 k-points) on 16 vCPUs (Intel Xeon).", "r²SCAN+rVV10 single point with band energies (11 atoms, 36 k-points, bands at 9 k-points): 17 s on 4 vCPUs (Intel Xeon).", "r²SCAN+rVV10+SOC single point with band energies, 2 runs (11 atoms, 36 k-points): 12 s (with a search for the band edges over many further k-points) and 28 s (bands at 8 k-points) on 16 vCPUs (Intel Xeon).", "Together these used 28 vCPU-minutes."]}}